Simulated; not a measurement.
{"material": "P6/mmm ThNi₂(10-10) on Cmcm Pd₃S(001)", "family": "joints between two conductors", "design": {"substrate": "Pd3S", "film": "ThNi2", "fit": 1}, "method": "One abrupt interface between two stoichiometric slabs in vacuum, at 0 K, with the film strained to the substrate. Indices are on the axes of each space group's standard setting. Each crystal was relaxed beforehand in r²SCAN+rVV10 in VASP. The learned potential PET-MAD ranked its faces and endings, and with D3 chose the arrangement, and but for magnetic metals and some other magnets set the film's thinning and inner displacements and each slab's far face, which DFT holds as they are. r²SCAN+rVV10 in our DFT code (PAW, 480 eV, dipole correction) relaxed up to 6 Å on each side of the interface, and the same atoms of each slab alone, for up to three pairs of endings. The values are those of the pair with the highest work of separation less the cost of its two cuts, which is the potential's less what the bare slabs gain in DFT.", "check_against_measurements": {"summary": "The works were compared with published values for 30 pairs. The 6 pairs of solid elements, whose values rest on estimated surface energies, were 0.27 J/m² off (root mean square), but the 24 of a metal on a carbide, nitride or boride, mostly measured as liquid drops and then raised by 28% (the median by which the solid metals' calculated surface energies exceed their liquids' measured surface tensions), were 1.3 J/m² too high on average, and their differences hardly beat predicting none (1.15 against 1.26 J/m²). The work functions of 41 faces, nearly all of elements, were 0.31 eV off, and 0.11 eV too low on average. Works between other compounds, and the distance, are unchecked. About a fifth of the library was added after this comparison: most of its magnets, ordered alloys and semimetals, every crystal of over 24 atoms, and those with Pr, Nd or a noble gas.", "properties": {"work of separation": {"bar": "missed, with an error in a change of 1.18 J/m², against a bar of 0.45 and 1.44 for predicting no change", "least_change_taken_as_resolved": "1.45 J/m²"}, "contact potential": {"bar": "missed, with an error in a change of 0.41 eV, against a bar of 0.30 and 0.82 for predicting no change", "least_change_taken_as_resolved": "0.45 eV"}}}, "warnings": ["Nothing tests how far the two crystals would react in time, or whether this interface could be grown. Other faces, endings or oxygen contents can give very different values."], "caution": "Some of these results are doubtful; see the notes after them.", "substrate": {"formula": "Pd3S", "space_group": "Cmcm", "lattice_lengths_A": [7.367, 5.358, 6.299], "face": "(001)", "cells_in_the_ending": 1, "outer_planes_before_relaxing": "Pd, Pd₂S at 1.6 Å", "on_the_relaxed_bare_face": "each element's outermost atom lies at a depth of 0.0 Å for Pd and 1.3 Å for S", "bare_work_function_eV": 4.33}, "film": {"formula": "ThNi2", "space_group": "P6/mmm", "lattice_lengths_A": [4.066, 4.066, 3.759], "face": "(10-10)", "cells_in_the_ending": 1, "outer_planes_before_relaxing": "Ni, Th at 1.2 Å, Ni at 2.3 Å", "on_the_relaxed_bare_face": "each element's outermost atom lies at a depth of 0.0 Å for Ni and 1.0 Å for Th", "note": "The lattice lengths are the unstrained crystal's, and the bare levels the strained film's.", "bare_work_function_eV": 4.31}, "fit": "4 cells of ThNi₂(10-10) on 3 of Pd₃S(001), with [0001] along [100], in 59.2 Å² and 96 atoms; the film is strained by −1.2% and −2.0% in the plane and +2.4% along its normal", "values": {"work_of_separation_J_per_m2": 3.87, "shortest_distance_across_A": 2.16, "contact_potential_eV": -0.02}, "standard_errors": {}, "definitions": {"work_of_separation_J_per_m2": "The energy to part the interface into two relaxed slabs, with the film still strained.", "shortest_distance_across_A": "The shortest distance between an atom of the substrate and one of the film.", "contact_potential_eV": "The film's work function less the substrate's, on the bare faces that join."}, "search": ["the learned potential PET-MAD, with D3's dispersion, relaxed 48 placings of 6 pairs of endings, and has a work of separation of 3.87 J/m² for this one", "Pd₃S ends, before relaxing and in one cell of its face, in Pd, Pd₂S at 1.6 Å", "ThNi₂ ends, before relaxing and in one cell of its face, in Ni, Th at 1.2 Å, Ni at 2.3 Å"], "other_endings": ["in the same DFT with ThNi₂ ending in Th, Ni at 1.2 Å, Ni at 2.3 Å, which ranks 0.37 J/m² behind: contact potential −1.32 eV and work of separation 3.67 J/m², with a bare work function of 3.01 eV for ThNi₂ and Ni–Pd nearest across (its joined cell's furthest atom, of Pd, moved 1.57 Å; less sure, for a rearranged joined cell)", "in the same DFT with ThNi₂ ending in Ni, Ni at 1.2 Å, Th at 2.3 Å, which ranks 0.47 J/m² behind: contact potential +0.46 eV and work of separation 3.51 J/m², with a bare work function of 4.80 eV for ThNi₂ and Ni–S nearest across (its joined cell's furthest atom, of Pd, moved 1.51 Å; less sure, for a rearranged joined cell, a rearranged bare slab and the start of a reaction or of mixing)"], "bonding": "shortest distance across 2.16 Å (Ni–S, the film's atom first); contacts within 1.17 times their covalent radii and 0.7 Å of both atoms' shortest: Ni–S 6.8 per nm² at 2.16–2.23 Å, Ni–Pd 27.0 per nm² at 2.41–2.84 Å, Th–Pd 15.2 per nm² at 2.66–3.25 Å", "structure": {"cell_A": [[5.957, 4.333, 0.0], [-7.706, 4.333, 0.0], [0.0, 0.0, 38.4]], "symbols": "Pd Pd S Pd Pd Pd S Pd Pd Pd S Pd Pd Pd S Pd Pd Pd S Pd Pd Pd S Pd Pd Pd S Pd Pd Pd S Pd Pd Pd S Pd Pd Pd S Pd Pd Pd S Pd Pd Pd S Pd Ni Th Ni Ni Th Ni Ni Th Ni Ni Th Ni Ni Th Ni Ni Th Ni Ni Th Ni Ni Th Ni Ni Th Ni Ni Th Ni Ni Th Ni Ni Th Ni Ni Th Ni Ni Th Ni Ni Th Ni Ni Th Ni", "substrate_atoms": 48, "positions_from_the_learned_potential_A": [[-1.73, 6.23, 7.07], [-5.38, 3.57, 7.07], [0.48, 5.6, 6.81], [-3.13, 4.31, 8.48], [1.47, 6.68, 10.05], [-0.85, 5.0, 10.05], [-0.76, 7.31, 10.08], [-3.15, 4.33, 11.63], [-1.8, 6.3, 13.09], [-5.46, 3.65, 13.27], [0.43, 5.67, 13.22], [-3.17, 4.41, 14.83], [1.52, 6.82, 16.32], [-0.8, 5.36, 15.58], [-0.75, 7.46, 16.43], [-4.3, 4.55, 18.27], [1.42, 1.89, 7.07], [3.73, 3.57, 7.07], [-4.07, 5.6, 6.81], [-1.72, 8.64, 8.48], [-3.09, 6.68, 10.05], [-5.4, 5.0, 10.05], [2.39, 2.98, 10.08], [0.0, 0.0, 11.63], [1.33, 1.92, 13.28], [3.65, 3.63, 13.02], [-4.13, 5.67, 13.2], [5.7, 4.19, 14.81], [-3.08, 6.65, 16.79], [-5.59, 5.14, 15.98], [2.39, 3.04, 16.4], [0.09, 0.28, 18.0], [-3.14, 1.89, 7.07], [-0.83, 3.57, 7.07], [-0.92, 1.27, 6.81], [1.43, 4.31, 8.48], [0.06, 2.35, 10.05], [3.71, 5.0, 10.05], [-2.16, 2.98, 10.08], [1.4, 4.33, 11.63], [-3.19, 2.03, 13.17], [-0.88, 3.65, 13.2], [-1.0, 1.33, 13.22], [1.62, 4.39, 14.71], [-0.14, 2.48, 15.79], [3.64, 5.01, 16.67], [-2.2, 3.1, 16.6], [0.79, 4.49, 17.61], [-1.37, 8.4, 31.59], [0.69, 2.44, 30.51], [-1.98, 2.99, 29.31], [-0.8, 1.36, 28.12], [-5.84, 5.16, 26.91], [-0.8, 1.37, 25.77], [-1.37, 8.41, 24.53], [0.69, 2.45, 23.44], [-2.02, 2.74, 22.12], [-0.98, 1.22, 20.52], [-0.37, 4.09, 20.24], [-0.93, 2.45, 18.31], [1.0, 5.15, 31.59], [-4.65, 3.53, 30.51], [-1.36, 8.41, 29.31], [-0.18, 6.78, 28.12], [2.49, 6.24, 26.91], [-0.18, 6.78, 25.77], [1.0, 5.16, 24.53], [-4.62, 3.52, 23.39], [-1.52, 8.4, 22.17], [-0.07, 6.82, 20.92], [-5.99, 5.2, 20.23], [-0.29, 6.74, 18.43], [-4.34, 6.23, 31.59], [3.67, 4.61, 30.51], [1.0, 5.16, 29.31], [2.18, 3.53, 28.12], [-2.86, 7.33, 26.91], [2.18, 3.53, 25.77], [-4.34, 6.24, 24.53], [3.7, 4.58, 23.38], [1.23, 5.26, 22.17], [2.39, 3.62, 20.88], [2.51, 6.19, 19.34], [2.54, 2.92, 18.53], [-1.98, 2.98, 31.59], [-1.67, 5.69, 30.51], [-4.34, 6.24, 29.31], [-3.16, 4.61, 28.12], [-0.49, 4.08, 26.91], [-3.16, 4.62, 25.77], [-1.98, 2.99, 24.53], [-1.65, 5.66, 23.35], [-4.22, 6.16, 22.2], [-3.21, 4.39, 20.78], [-2.79, 7.03, 19.84], [-1.77, 4.74, 17.97]], "relaxed_positions_A": [[-1.73, 6.23, 7.07], [-5.38, 3.57, 7.07], [0.48, 5.6, 6.81], [-3.13, 4.31, 8.48], [1.47, 6.68, 10.05], [-0.85, 5.0, 10.05], [-0.76, 7.31, 10.08], [-3.15, 4.33, 11.63], [-1.83, 6.34, 13.15], [-5.5, 3.7, 13.28], [0.42, 5.7, 13.18], [-3.2, 4.39, 14.82], [1.46, 6.83, 16.41], [-0.84, 5.34, 15.65], [-0.81, 7.44, 16.48], [-4.25, 4.59, 18.3], [1.42, 1.89, 7.07], [3.73, 3.57, 7.07], [-4.07, 5.6, 6.81], [-1.72, 8.64, 8.48], [-3.09, 6.68, 10.05], [-5.4, 5.0, 10.05], [2.39, 2.98, 10.08], [0.0, 0.0, 11.63], [1.29, 1.99, 13.28], [3.64, 3.67, 13.06], [-4.14, 5.69, 13.19], [5.71, 4.25, 14.83], [-3.11, 6.7, 16.76], [-5.56, 5.12, 16.04], [2.34, 3.03, 16.39], [0.08, 0.34, 18.02], [-3.14, 1.89, 7.07], [-0.83, 3.57, 7.07], [-0.92, 1.27, 6.81], [1.43, 4.31, 8.48], [0.06, 2.35, 10.05], [3.71, 5.0, 10.05], [-2.16, 2.98, 10.08], [1.4, 4.33, 11.63], [-3.21, 2.06, 13.16], [-0.9, 3.69, 13.24], [-1.02, 1.34, 13.2], [1.58, 4.44, 14.71], [-0.12, 2.52, 15.86], [3.58, 5.05, 16.68], [-2.24, 3.12, 16.6], [0.77, 4.48, 17.69], [-1.36, 8.38, 31.67], [0.7, 2.42, 30.59], [-1.97, 2.97, 29.39], [-0.79, 1.34, 28.2], [-5.83, 5.14, 26.99], [-0.79, 1.35, 25.85], [-1.36, 8.39, 24.61], [0.7, 2.43, 23.49], [-2.02, 2.8, 22.19], [-0.91, 1.26, 20.53], [-0.4, 4.09, 20.28], [-1.03, 2.46, 18.34], [1.0, 5.13, 31.67], [-4.64, 3.51, 30.59], [-1.36, 8.39, 29.39], [-0.18, 6.76, 28.2], [2.49, 6.22, 26.99], [-0.18, 6.76, 25.85], [1.0, 5.14, 24.61], [-4.61, 3.5, 23.42], [-1.5, 8.4, 22.23], [-0.09, 6.79, 20.97], [-5.96, 5.17, 20.25], [-0.29, 6.77, 18.5], [-4.34, 6.21, 31.67], [3.68, 4.59, 30.59], [1.0, 5.14, 29.39], [2.19, 3.51, 28.2], [-2.85, 7.31, 26.99], [2.19, 3.51, 25.85], [-4.34, 6.22, 24.61], [3.7, 4.59, 23.35], [1.21, 5.21, 22.23], [2.36, 3.59, 20.87], [2.5, 6.18, 19.41], [2.55, 2.91, 18.54], [-1.98, 2.96, 31.67], [-1.67, 5.67, 30.59], [-4.34, 6.22, 29.39], [-3.16, 4.59, 28.2], [-0.49, 4.06, 26.99], [-3.16, 4.6, 25.85], [-1.98, 2.97, 24.61], [-1.64, 5.65, 23.44], [-4.19, 6.16, 22.26], [-3.22, 4.42, 20.8], [-2.79, 7.07, 19.85], [-1.77, 4.77, 18.03]], "largest_force_eV_per_A": 0.028}, "notes_on_the_results": {"warnings": ["The joined cell has rearranged, moving an atom of Ni in ThNi₂ by 1.5 Å, and another search could end elsewhere.", "The crystals have begun to react or mix, and the values include that. These atoms have lost at least half of their shortest bonds to their own crystal, and are bonded to the other: 1 Pd of Pd₃S (from S to Ni)."]}, "run_times": ["structure search with the learned potential PET-MAD and D3 (96 atoms): 257 s on 16 vCPUs (AMD EPYC).", "r²SCAN+rVV10 relaxation of a slab in our DFT code, 7 runs (48 to 96 atoms): 43 to 339 s each on 16 vCPUs (AMD EPYC, Intel Xeon).", "r²SCAN+rVV10 single point of a slab in our DFT code, 7 runs (48 to 96 atoms): 32 to 715 s each on 16 vCPUs (AMD EPYC, Intel Xeon)."]}